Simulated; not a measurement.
{"formula": "Ge0.633Sn0.367", "space_group": "Fd-3m", "property": "random alloy", "of": {"alloy": "Ge1-xSnx", "x": 0.367}, "method": {"name": "r²SCAN on a special quasirandom cell of 90 atoms, at 0 K and without the entropy of mixing; the gap is HSE06's without spin–orbit coupling, self-consistent on one k-point, plus what a dense mesh adds in the end members, and with degenerate band edges averaged", "program": "The DFT code, and icet 4.0 for the arrangement", "known_error": "In our tests on 14 alloys of tetrahedral semiconductors, the gap (with spin–orbit coupling, where that was calculated) was on average 0.2 eV narrower than the measured one (mostly at low temperature); outside the nitrides the bowing was on average 0.1 eV off, and usually too small; and six alloys' interaction parameters lay on average 0.03 eV from those fitted to phase diagrams, usually above."}, "notes": ["Sn's gap counts as negative, since its bands are inverted.", "The distances are means over each shared site's 4 nearest atoms.", "Our list of phases has no other structure of this formula, so none was compared."], "structure": {"origin_choice": 2, "cell": {"a": 6.008}, "sites": [[{"Ge": 0.633, "Sn": 0.367}, "8a", 0.125, 0.125, 0.125]], "relaxed_in": "r²SCAN", "starting_structure": "one between the relaxed Ge and Sn, both begun in the structure of Ge, which is a measured one from the Crystallography Open Database"}, "values": {"band_gap_eV": 0, "band_gap_with_spin_orbit_eV": 0, "bowing_at_this_x_eV": 2.02, "end_members_gaps_in_this_structure_eV": {"Ge": 0.77, "Sn": -0.41}, "mixing_energy_meV_per_atom": 54.5, "interaction_parameter_eV_per_shared_site": 0.235, "formation_energy_eV_per_atom": 0.055, "density_g_per_cm3": 5.49, "volume_Å3_per_atom": 27.1, "volume_above_vegards_law_percent": 0.4, "mean_nearest_neighbour_distances_Å": {"Ge–Ge": 2.5, "Ge–Sn": 2.65, "Sn–Sn": 2.78}}, "ground_state": {"method": "r²SCAN", "program": "dft", "energy_above_hull_meV_per_atom": 55}, "notes_on_the_results": {"notes": ["The bands are inverted, the s-like level lying 0.13 eV below the p-like top.", "With the coupling the bands are inverted, the s-like level lying 0.26 eV below the p-like top.", "The structure is the supercell's average, in Ge's symmetry, and the atoms lie up to 0.31 Å from its sites. A learned potential took the relaxation's first steps, and DFT finished it.", "The formation energy is relative to diamond Ge and grey Sn."]}, "run_times": {"this_property": ["r²SCAN single point, 5 runs (2 atoms): from 1 s (9×9×9 k-mesh) to 9 s (360 k-points) on 4 vCPUs, summing to 22 s.", "r²SCAN relaxation, 3 runs (2 atoms): from 2 s (7×7×7 k-mesh, 4 steps) to 13 s (14×14×14 k-mesh, 2 steps) on 4 vCPUs, summing to 19 s.", "r²SCAN relaxation (90 atoms, 2×2×2 k-mesh, 4 steps): 8.2 min on 16 vCPUs (AMD EPYC).", "r²SCAN single point with band energies, 9 runs (2 atoms): from 1 s (9×9×9 k-mesh, bands at 9 k-points) to 4 s (45 k-points, bands at 3 k-points) on 4 vCPUs, summing to 26 s.", "r²SCAN single point with band energies (90 atoms, 1 k-point, bands at 5 k-points): 8.9 min on 16 vCPUs (AMD EPYC).", "The learned potential PET-MAD, relaxations of the shaken end members, with the choice of their supercell (90 atoms): 69 s on 4 vCPUs (AMD EPYC).", "HSE06 single point with band energies, 4 runs (2 atoms, bands at 3 k-points): from 14 s (45 k-points) to 18 s (6×6×6 k-mesh) on 16 vCPUs (AMD EPYC), summing to 64 s.", "icet and the learned potential PET-MAD, search for a special quasirandom structure, and its relaxation to start DFT from (90 atoms): 66 s on 4 vCPUs (AMD EPYC).", "r²SCAN+SOC single point with band energies, 2 runs (2 atoms, 45 k-points, bands at 3 k-points): 10 to 14 s each on 4 vCPUs (AMD EPYC).", "r²SCAN+SOC single point with band energies (90 atoms, 1 k-point, bands at 1 k-point): 14 min on 32 vCPUs (AMD EPYC).", "HSE06 single point with unfolded bands (90 atoms, 1 k-point, bands at 2 k-points): 20 min on 32 vCPUs (AMD EPYC).", "Together these used 23 vCPU-hours.", "Its runs, timed or not, include those on its pure end members."]}}